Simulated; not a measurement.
{"property": "capture of carriers at a defect's level", "host": "Hf₀.₅Zr₀.₅O₂ in hafnia's polar orthorhombic form, with Hf and Zr in alternate (001) planes", "formula": "HfZrO4", "space_group": "Pc", "defect": "Si on a site of Hf next to a vacancy of Hf", "symbol": "Si_Hf–v_Hf", "level": "(-1/-2)", "series": ["Capture at the levels of Si_Hf–v_Hf in Hf₀.₅Zr₀.₅O₂ in hafnia's polar orthorhombic form, with Hf and Zr in alternate (001) planes", "Capture at the (-1/-2) level of Si_Hf in Hf₀.₅Zr₀.₅O₂ in hafnia's polar orthorhombic form, with Hf and Zr in alternate (001) planes, alone and with a neighbouring defect", "Capture at the (-1/-2) level of v_Hf in Hf₀.₅Zr₀.₅O₂ in hafnia's polar orthorhombic form, with Hf and Zr in alternate (001) planes, alone and with a neighbouring defect"], "method": "Every value is calculated by DFT, and not measured, in our plane-wave PAW DFT code. Each is under its method's name: the screened hybrid HSE06; DD-r²SCAN, which is r²SCAN with a share of 1/ε∞ = 0.205 of unscreened exact exchange; the middle-range hybrid HISS; or plain r²SCAN, whose gap is too narrow. The cell has 144 sites, on r²SCAN's lattice, with one mean-value k-point and smooth cutoffs centred on 510 eV (HSE06 and HISS) and 540 eV (DD-r²SCAN and r²SCAN). Each charge's start came from a search of many sites, shapes and spins in r²SCAN and HSE06, on an earlier build. HSE06 relaxed those starts. To find two states that a downhill path joins, one charge's structure is then given the other charge and relaxed. Each method relaxed both states at those spins, and followed each along the line through the minima, with closed shells kept unpolarised. Lower electronic states were searched for at both minima's structures, and not at the other points. The points take a looser SCF tolerance than the default, which moved a test's energy by under 0.2 meV. Where the carrier leaves its orbital on the defect, the difference of the two curves is extended as a straight line. Levels have Kumagai and Oba's correction (Phys. Rev. B 89, 195205), and count from that method's own band edges. The ions beyond the cell are added, as a second vibration that a point charge displaces, to the relaxation energies, Huang–Rhys factors, light, barriers and cross-sections. Cross-sections follow Alkauskas, Yan and Van de Walle (Phys. Rev. B 90, 075202), on each method's anharmonic curves. All take HSE06's electron–phonon coupling with the bands within 26 meV of the edge, uncorrected for the cell's charge, and a point charge's Sommerfeld factor at HSE06's harmonic mean mass. That analysis is by our own code. There is no spin–orbit coupling, dispersion term, vibrational entropy or narrowing of the gap by vibrations.", "lab_check": {"result": "This kind missed most of the marks that were set before it was compared with measurements. Only its levels passed. The figures are HSE06's, mostly for Si, Ge and GaN, and no gate oxide or silicon nitride was checked.", "levels": "Passed in HSE06 and DD-r²SCAN, and missed in the other two. 55 of 57 were found, and missed by 0.13 eV on average (10% of the gap), and by up to 0.67. DD-r²SCAN's missed by 0.13, HISS's by 0.18 and r²SCAN's by 0.28. Differences within a host missed by 0.14 eV, which is 90% of their mean size, though those over 0.2 eV had the right sign in 93% of pairs. The only three in oxides (Ga₂O₃ and ZnO) were all about 0.4 eV too shallow (34 to 71% of their depth). HSE06's gaps of GaN and AlN are 8% too narrow, and the other hybrids' 5 to 16% too wide. Oxides' gaps may be further off.", "relaxation_energies": "Missed. 20 were too large by 0.17 eV on average (53% of the measured mean), as an offset and not a factor, and the other hybrids' were larger still. In GaN about 0.07 eV of that comes from how the measured ones are defined. Changes within a host were good to 28%, and those over 0.1 eV had the right sign in 96% of pairs. Ten phonon energies were 37% too low, largely as they leave out the ions beyond the cell.", "light": "Missed. All 16 energies were too low, by 0.45 eV on average (17%; DD-r²SCAN's missed by 12% and HISS's by 11%) and by up to 1.3 in ZnO, though changes over 0.2 eV within a host all had the right sign. Ten widths in GaN were within 11% on average, but their order was unreliable.", "cross_sections": "Missed badly. 30 of 44 got a value. The 16 that release under three times their relaxation energy were off by a median factor of 10, and by up to 10⁵. The other 14 were off by a median factor of about 6,000, and by up to 10¹⁰ or more, nearly all too low, as were all 7 at attractive centres.", "barriers": "Missed. The cross-sections' own had a value for only 11, which missed by 0.02 eV on average, or as much as their size. Of the 16 classical barriers on the curves, 8 were under 0.1 eV, and the rest were 0.12 to 2.3 eV. So a high barrier or a small cross-section here doesn't show that the real capture is slow."}, "known_error": "A random sample, of 69 levels of 25 defects, was repeated in HSE06 in a cell about twice as large, at one k-point. In gaps over 2 eV the levels moved by 0.3% of the gap on average, the relaxation energies by 1.5% of their mean and the barriers by 5% of theirs. In narrower gaps those were 1.3%, 7% and 27%, the last mostly in a few cases. Cross-sections typically moved under twofold, but at worst by over 10⁵ (in Ge). By the later, fuller set of those repeats, about one in nine distances between the minima, and one in seven Huang–Rhys factors, moved by 10% or more. Searching 26 crossings in all coordinates changed their barriers by about 20% of their mean, and lowered 5 by over 0.1 eV. In a small cell, VASP's HSE06 repeated 172 sums of the two relaxation energies to 0.3% of their mean in the wider gaps, and to 0.5% in the narrower. In one more it ended in another electronic state, and was 55% higher. A barrier that rests on an extended curve is rough. Searching 61 defects again, with three times the random moves, found a lower state at 7 of their 183 stable charges (4%).", "definitions": "Q is the mass-weighted distance along the straight line from the higher charge's minimum (x = 0) to the lower's (x = 1). A charge's relaxation energy is its energy at the other's structure above its own minimum. Its phonon energy is from the cell's curvature along Q about that minimum, and its Huang–Rhys factor counts the phonons in its relaxation. A barrier on the curves is the least classical energy at which the two states meet, with the carrier at its band's edge. Tunnelling or a crossing off the line can make a real activation energy far lower, and a repulsive centre's field adds to it. Marcus's is (released − λ)²/4λ, for the mean relaxation energy λ, where the two are within twofold. A capture is inverted if it releases more than the final charge's relaxation energy. Light's energies are vertical ones, between the level and that band's edge. They're given where they lie in the gap and both charges keep the carrier on the defect, and don't show that it glows. A width is at half height, for a Gaussian. It takes one vibration along the line for all those in the cell, and so is narrower than they would give wherever soft and stiff ones both take part. A cross-section is for direct capture by many phonons alone, into one final structure, and is the coefficient over √(3kT/m), with the density-of-states mass. It leaves out capture through excited or hydrogen-like states, other vibrations, Auger capture and light, so a real one can be far larger. The carrier is taken to be in its band, though many oxides trap holes by themselves. A host's atom between the sites, with an empty site beside it, has sometimes just swung aside by about 1 Å, with its bonds whole. A small v is a vacancy.", "notes_with_values_in_HSE06_unless_they_name_another_method": ["In this host HSE06 traps a hole with no defect, about 0.35 eV from its band's edge. So a defect binds one only by as much as its level is deeper than that.", "Some of these results are doubtful; see the notes after them."], "band_gap_eV": {"HSE06": 5.62, "DD-r²SCAN": 6.33, "HISS": 6.49, "r²SCAN": 4.47}, "level_above_valence_band_eV": {"HSE06": 1.88, "DD-r²SCAN": 2.22, "HISS": 2.41, "r²SCAN": 1.08}, "distance_between_the_minima_u½Å": {"HSE06": 2.94, "DD-r²SCAN": 2.95, "HISS": 2.86, "r²SCAN": 2.86}, "longest_move_of_an_atom_Å": {"HSE06": 0.28, "DD-r²SCAN": 0.29, "HISS": 0.27, "r²SCAN": 0.29}, "part_of_each_relaxation_energy_from_ions_beyond_the_cell_eV": 0.29, "states": [{"charge": -1, "net_spin_μB": 1, "structure_in_HSE06": "One O lies between the sites, with 1 O at 1.31 Å and 1 Zr at 2.38 Å. One Si lies 0.30 Å from a 7-fold site of Hf, with 4 O at 1.66 to 1.70 Å. A 3-fold site of O is empty, 1.21 Å from the O and 2.24 Å from the Si. A 7-fold site of Hf is empty, 1.55 Å from the O and 3.75 Å from the Si. The two empty sites are 2.04 Å apart. Those two atoms are 3.36 Å apart.", "relaxation_is_a_rough_one_from_an_extended_curve_in": "r²SCAN", "relaxation_energy_eV": {"HSE06": 1.49, "DD-r²SCAN": 1.54, "HISS": 1.66, "r²SCAN": 1.29}, "phonon_energy_meV": {"HSE06": 35, "DD-r²SCAN": 35, "HISS": 37, "r²SCAN": 33}, "Huang_Rhys_factor": {"HSE06": 38.0, "DD-r²SCAN": 39.0, "HISS": 40.0, "r²SCAN": 34.0}}, {"charge": -2, "net_spin_μB": 0, "structure_in_HSE06": "One O lies between the sites, with 1 O at 1.44 Å and 1 Zr at 2.09 Å. One Si lies on a 7-fold site of Hf, with 4 O at 1.67 to 1.70 Å. A 3-fold site of O is empty, 1.09 Å from the O and 2.26 Å from the Si. A 7-fold site of Hf is empty, 1.62 Å from the O and 3.77 Å from the Si. The two empty sites are 2.04 Å apart. Those two atoms are 3.31 Å apart.", "relaxation_energy_eV": {"HSE06": 1.59, "DD-r²SCAN": 1.62, "HISS": 1.69, "r²SCAN": 1.44}, "phonon_energy_meV": {"HSE06": 38, "DD-r²SCAN": 38, "HISS": 40, "r²SCAN": 36}, "Huang_Rhys_factor": {"HSE06": 38.0, "DD-r²SCAN": 39.0, "HISS": 38.0, "r²SCAN": 35.0}}], "electron_capture": {"reaction": "Si_Hf–v_Hf(-1) + e⁻ → Si_Hf–v_Hf(-2)", "centre": "repulsive", "energy_released_eV": {"HSE06": 3.74, "DD-r²SCAN": 4.11, "HISS": 4.09, "r²SCAN": 3.38}, "Marcus's_barrier_eV": {"HSE06": 0.79, "DD-r²SCAN": 1.01, "HISS": 0.87, "r²SCAN": 0.75}, "emitted_light_eV": {"HSE06": 2.16, "DD-r²SCAN": 2.49, "HISS": 2.4, "r²SCAN": 1.95}, "its_width_at_0_K_eV": {"HSE06": 0.6, "DD-r²SCAN": 0.61, "HISS": 0.63, "r²SCAN": 0.58}, "absorbed_light_that_frees_the_carrier_eV": {"HSE06": 5.23, "DD-r²SCAN": 5.66, "HISS": 5.74}, "direct_multiphonon_cross_section_at_300_K_cm²": {"HSE06": "under 1e-24", "DD-r²SCAN": "under 1e-24", "HISS": "under 1e-24", "r²SCAN": "under 1e-24"}, "in_HSE06": {"coupling_eV_per_u½Å": 0.018, "coupling_taken_at": "Si_Hf–v_Hf(-1)", "Sommerfeld_factor_at_300_K": 0.015}}, "hole_capture": {"reaction": "Si_Hf–v_Hf(-2) + h⁺ → Si_Hf–v_Hf(-1)", "centre": "attractive", "energy_released_eV": {"HSE06": 1.88, "DD-r²SCAN": 2.22, "HISS": 2.41, "r²SCAN": 1.08}, "barrier_rests_on_an_extended_curve_in": "HSE06, DD-r²SCAN, HISS and r²SCAN", "barrier_on_the_curves_eV": {"HSE06": 0.02, "r²SCAN": 0.01}, "Marcus's_barrier_eV": {"HSE06": 0.02, "DD-r²SCAN": 0.06, "HISS": 0.08, "r²SCAN": 0.01}, "emitted_light_eV": {"HSE06": 0.38, "DD-r²SCAN": 0.68, "HISS": 0.75}, "absorbed_light_that_frees_the_carrier_eV": {"HSE06": 3.46, "DD-r²SCAN": 3.84, "HISS": 4.1, "r²SCAN": 2.52}, "no_cross_section": "No usable electron–phonon coupling was obtained."}, "agreement_between_methods": {"the_level_lies": {"in the gap's lower half": "HSE06, DD-r²SCAN, HISS and r²SCAN"}, "the_lower_barrier_on_the_curves_is": {"the hole's": "HSE06, DD-r²SCAN, HISS and r²SCAN"}, "the_electron's_capture_is": {"inverted": "HSE06, DD-r²SCAN, HISS and r²SCAN"}, "the_hole's_capture_is": {"inverted": "HSE06, DD-r²SCAN and HISS", "not inverted": "r²SCAN"}, "range_of_λ_among_the_hybrids_as_percent_of_its_mean": 8}, "atoms_in_HSE06": {"orbital_that_takes_the_carrier": "By Löwdin's projections at x = 0.5 and one k-point, which can make like atoms differ, it has 59% on O1 (mostly p) and 25% on O2 (mostly p), and 2% on the half of the atoms that is furthest from the defect.", "bonds_and_near_distances_that_change_most_Å_from_-1_to_-2": ["O2–Zr1 3.041 → 2.716", "Zr1–O1 2.384 → 2.089", "O8–O2 3.311 → 3.593", "O2–O7 4.272 → 4.491", "O2–O10 3.057 → 3.264", "Zr3–O5 2.638 → 2.489", "Zr2–O2 2.369 → 2.223", "O2–O1 1.308 → 1.442", "O2–Hf1 2.243 → 2.110"], "shortest_distances_between_a_vacancy's_neighbours_Å": ["O–O 1.31 → 1.44 (2.72 in the perfect crystal)", "O–O 2.70 → 2.71 (2.53 in the perfect crystal)", "O–O 2.73 → 2.73 (2.53 in the perfect crystal)", "O–O 2.70 → 2.82 (2.54 in the perfect crystal)", "O–O 2.78 → 2.78 (2.53 in the perfect crystal)", "O–O 2.87 → 2.88 (2.66 in the perfect crystal)"], "columns": "atom | place at x = 0, in Å from the defect's middle | move to x = 1, in Å | moments at x = 0 and 1, in μB | Bader charges likewise", "nearest_atoms": ["O1 | 1.13 -0.01 -0.35 | -0.12 0.01 -0.17 | 0.59 0.00 | -0.26 -0.61", "Si1 | -1.93 1.12 0.47 | -0.01 0.01 -0.01 | 0.00 0.00 | 3.28 3.27", "O2 | 2.40 -0.30 -0.45 | 0.03 0.16 -0.23 | 0.31 0.00 | -0.55 -0.81", "O3 | -2.62 -0.16 -0.34 | 0.00 0.00 0.00 | 0.00 0.00 | -1.57 -1.57", "O4 | -1.23 0.37 1.81 | -0.01 0.01 -0.01 | 0.00 0.00 | -1.54 -1.54", "O5 | -0.95 1.89 -0.67 | -0.07 0.06 -0.02 | 0.00 0.00 | -1.57 -1.57", "O6 | -2.99 2.17 1.30 | -0.02 0.00 0.00 | 0.00 0.00 | -1.55 -1.55", "Zr1 | 0.53 1.25 -2.28 | 0.07 -0.07 0.09 | 0.01 0.00 | 2.72 2.72", "O7 | -0.68 -2.44 1.60 | 0.00 0.01 0.00 | 0.00 0.00 | -1.30 -1.30", "O8 | 2.16 -2.86 1.64 | 0.00 -0.01 0.01 | 0.00 0.00 | -1.32 -1.32", "O9 | 2.08 -2.89 -1.14 | 0.00 -0.01 0.01 | 0.01 0.00 | -1.34 -1.34", "O10 | 1.43 -0.36 2.45 | 0.01 0.01 -0.03 | 0.00 0.00 | -1.27 -1.27", "O11 | -0.88 -2.50 -1.09 | -0.02 -0.03 -0.01 | 0.00 0.00 | -1.32 -1.32", "O12 | 1.80 2.33 -0.95 | -0.02 0.13 -0.02 | 0.02 0.00 | -1.39 -1.39", "Hf1 | 3.57 1.42 0.40 | -0.07 -0.06 -0.05 | 0.02 0.00 | 2.76 2.77", "Zr2 | 3.13 -1.51 -2.35 | -0.02 0.03 0.03 | 0.00 0.00 | 2.73 2.74", "Zr3 | -2.19 3.64 -2.20 | 0.04 -0.04 0.03 | 0.00 0.00 | 2.74 2.74"]}, "curves_in_HSE06": {"columns": "x | Q in u½Å | the cell's energy in eV above its own minimum, of Si_Hf–v_Hf(-1) | of Si_Hf–v_Hf(-2). Brackets mark a point that the curve leaves out, as one charge's electrons are changing their state there or before it, and a dash one that wasn't obtained.", "points": ["-1.50 | -4.40 | 2.578 | 6.701", "-1.08 | -3.18 | 1.387 | 4.944", "-0.70 | -2.05 | 0.593 | 3.463", "-0.33 | -0.98 | 0.137 | 2.229", "0.00 | 0.00 | 0.000 | 1.302", "0.25 | 0.73 | 0.078 | 0.754", "0.50 | 1.47 | 0.315 | 0.345", "0.75 | 2.20 | 0.704 | 0.089", "1.00 | 2.94 | (1.205) | 0.000", "1.32 | 3.87 | (1.626) | 0.154", "1.62 | 4.76 | – | 0.618", "1.92 | 5.63 | – | 1.420", "2.22 | 6.51 | – | 2.621"]}, "host_crystal": {"primitive_cell_Å": ["0.0000 5.0511 0.0000", "-0.0077 0.0000 5.0781", "5.2654 0.0000 -0.0080"], "supercell_matrix": [[-2, 1, -1], [1, -2, -1], [-1, -2, 1]], "nearest_image_Å": 12.5, "means_over_directions_in_r²SCAN": {"optical_permittivity": 4.88, "static_permittivity": 23.6, "mean_longitudinal_optical_phonon_meV": 83}, "masses_of_one_band_and_valley_in_HSE06": {"electron": {"density_of_states": 1.8, "harmonic_mean": 1.8}, "hole": {"density_of_states": 2.5, "harmonic_mean": 1.7}}}, "notes_on_the_results": {"notes_with_values_in_HSE06_unless_they_name_another_method": ["This Si_Hf–v_Hf(-2) lies 0.04 eV above the lowest that was found at that charge. The level between the two charges' lowest states is at 1.84 eV from the valence band's edge.", "In HSE06 and r²SCAN the carrier changes its orbital on the defect between the minima. The curves keep to one orbital, so barriers beyond that change are less sure."]}, "run_times": ["HSE06 relaxation and search for lower electronic states in our DFT code, 3 runs (143 atoms): 29 to 40 s each on one H100.", "HSE06 in our DFT code: both charges' relaxations, the points of both curves, and the searches for lower electronic states (143 atoms): 232 s on one H100.", "HSE06 relaxation of the perfect supercell, and band edges in the primitive cell, in our DFT code (144 atoms): 24 s on one H200.", "HSE06 electron–phonon couplings with the band edges in our DFT code (143 atoms): 168 s on one H100.", "DD-r²SCAN in our DFT code: both charges' relaxations, the points of both curves, and the searches for lower electronic states (143 atoms): 267 s on one H100.", "DD-r²SCAN relaxation of the perfect supercell, and band edges in the primitive cell, in our DFT code (144 atoms): 24 s on one H200.", "HISS in our DFT code: both charges' relaxations, the points of both curves, and the searches for lower electronic states (143 atoms): 328 s on one H100.", "HISS relaxation of the perfect supercell, and band edges in the primitive cell, in our DFT code (144 atoms): 34 s on one H200.", "r²SCAN in our DFT code: both charges' relaxations, the points of both curves, and the searches for lower electronic states (143 atoms): 1,334 s on 32 vCPUs (Intel Xeon Platinum 8488C).", "r²SCAN relaxation of the perfect supercell, and band edges in the primitive cell, in our DFT code (144 atoms): 17 s on 32 vCPUs (AMD EPYC)."]}